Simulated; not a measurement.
{"formula": "AgNpH2Cl8", "space_group": "P-1", "property": "refractive index and optical absorption", "method": {"name": "r²SCAN+rVV10 by independent particles, moved to HSE06's gap, without excitons, local fields, phonons or spin–orbit coupling", "program": "dft", "known_error": "We have no test on magnets, and in our tests on 54 other crystals with direct gaps over 1.2 eV, it missed the refractive index measured below the gap by 3% on average."}, "notes": ["Spin–orbit coupling, which is left out, splits a partly filled f shell, and may change the gap and this spectrum markedly.", "The onsets share the error of HSE06's gap. We have no test on such magnets, and in our tests on four magnetic dioxides of actinides HSE06 missed the measured gap by 0.3 eV on average.", "The remaining notes are on the crystal's structure and ground state.", "A partly filled 5f shell has several states in r²SCAN, and a calculation can end in one that is up to 0.1 eV per atom above the lowest, with another gap and another ranking of the magnetic orders.", "The ground state's moments on neptunium are the spins alone, without the orbital moments that spin–orbit coupling brings. The real moments on neptunium, and their order, may be quite different, or they may vanish.", "r²SCAN puts the filled 5f levels of neptunium too high and the empty ones too low, so the real gap may be much wider than r²SCAN's, as it was by 1.5 to 2 eV in our tests of three dioxides.", "r²SCAN+rVV10 can choose the wrong magnetic order, or give one to a crystal that really has none."], "caution": "Some of these results are doubtful; see the notes after them.", "values": {"refractive_index_at_long_wavelengths": 2.02, "electronic_permittivity": 4.09, "refractive_index_at_589_nm": 1.82, "refractive_index_at_589_nm_by_polarisation": {"along c": 1.49, "at 12° from a": 1.93, "at 10° from b": 2.0}, "birefringence_at_long_wavelengths": 0.393, "birefringence_at_589_nm": 0.503, "abbe_number": null, "onset_of_direct_absorption_at_1_per_μm_eV": 1.54, "onset_above_band_gap_eV": 0.0, "onset_of_direct_absorption_at_10_per_μm_eV": 1.54, "direct_absorption_at_589_nm_per_μm": 2.2, "efficiency_of_an_ideal_solar_cell_0.5_μm_thick_by_direct_absorption_percent": 29.8}, "structure": {"cell": {"a": 6.125, "b": 6.447, "c": 7.331, "alpha": 89.79, "beta": 89.95, "gamma": 87.69}, "sites": [["Ag", "1a", 0, 0, 0], ["Np", "1b", 0, 0, 0.5], ["H", "2i", 0.2677, 0.3579, 0.1752], ["Cl", "2i", 0.2492, 0.8279, 0.2624], ["Cl", "2i", 0.2496, 0.8304, 0.7383], ["Cl", "2i", 0.2376, 0.3089, 0.4947], ["Cl", "2i", 0.265, 0.343, -0.0013]], "relaxed_in": "r²SCAN+rVV10", "starting_structure": "a calculated one from the Alexandria database"}, "ground_state": {"method": "r²SCAN+rVV10", "program": "dft", "energy_above_hull_meV_per_atom": 17, "magnetic_order": "antiferromagnetic", "kind_of_order_is_decided_in_this_method": false}, "notes_on_the_results": {"notes": ["Every transition is moved up by 1.02 eV, which makes the least direct gap 1.54 eV, as in HSE06. That is also its band gap.", "The transition across r²SCAN+rVV10's least direct gap is weak: its Kane energy 2|p|²/m is 0.19 eV, as a mean over polarisations. No transition at that point up to 3.0 eV higher has a mean Kane energy of 1 eV. But absorption is strong just above that gap, so the transition across the least direct gap doesn't describe the edge.", "Some polarisation reaches 1 per μm at 1.54 eV, and at 1.95 eV all of them do, a spread of 0.41 eV. The first polarisation lies along c and the last at 27° from b, 89° apart.", "Up to 9 eV, the mean ε₂, smoothed by 0.1 eV, has 5 peaks, of which the lowest in energy and the most prominent are 0.88 at 2.6 eV, 1.7 at 3.3 eV, 2.2 at 5.5 eV and 3.0 at 8.5 eV.", "Light of 589 nm lies above the direct gap, so the index there is the real part of a complex one, which we haven't tested and which can change fast with the wavelength. The mean index rises by 0.4319 from 656 to 486 nm, for an Abbe number of 1.9, which doesn't count, since the crystal absorbs at or near those wavelengths.", "Sunlight (AM1.5G) offers 27.7 mA/cm² above the band gap of 1.54 eV, of which a film 500 nm thick on a mirror, with no reflection at its front, absorbs 26.1. With only the radiative loss of a perfect absorber with that gap, a film's efficiency would be 29.8%. That is as uncertain as the absorption near the edge.", "The shift exceeds the gap that it corrects, so the strength of the absorption near the edge is uncertain. Where that absorption is strong, the index is uncertain too, even at long wavelengths. In a magnet one shift for all transitions is crude, and those within an ion's own shell, which colour many such crystals, are missing. Local fields would lower the index and the absorption most for light polarised perpendicular to its chains. With Np, spin–orbit coupling could lower the edge by anything from almost nothing to about 1.2 eV, and no value from this spectrum is corrected for that. If p, d or f levels of Np form a band edge, spin–orbit coupling mixes them, which can brighten a weak or forbidden transition, though not one that parity forbids, and can shrink the spread between polarisations. r²SCAN+rVV10 misplaces the f levels of Np, so the transitions from or to them are unreliable.", "The remaining notes are on the crystal's structure and ground state.", "The magnetic order is undecided, since the lowest states are too close to rank with confidence.", "The gap depends on the order: in r²SCAN+rVV10 and on the same k-points, another state, with a net moment of 2.0 μB per formula unit, has a gap that is 0.07 eV narrower."]}, "run_times": {"this_property": ["HSE06 single point with band energies, 2 runs (24 atoms, 18 k-points, bands at 8 k-points, spin-polarised): 15 to 17 min each on 32 vCPUs (Intel Xeon).", "PBEsol+U single point, 2 runs (24 atoms, 4 k-points, spin-polarised): 19 s to 3.9 min each on 4 vCPUs (Intel Xeon).", "PBEsol+U search for the lowest filling of the orbitals (24 atoms, 4 k-points, spin-polarised, light settings): 3.9 min on 4 vCPUs (Intel Xeon).", "r²SCAN+rVV10 single point with independent-particle optics, 2 runs (24 atoms, 72 k-points, spin-polarised): 5.2 min (1 k-point for the optics, 60 empty bands) and 56 min (130 empty bands, k·p interpolation between the k-points) on 16 vCPUs (AMD EPYC).", "Together these used 33 vCPU-hours."]}}